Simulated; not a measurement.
{"formula": "Zr2PN", "space_group": "P6_3/mmc", "property": "relaxed structure and formation energy", "method": {"name": "r²SCAN", "program": "dft", "known_error": "On compounds other than oxides and halides in our tests, it missed measured formation enthalpies by 0.06 eV per atom and volumes by 1.6% on average. Its competing phases and elements may have used any of our builds. Put on one zero, their energies agreed within 0.13 meV per atom in nine of ten, but about one magnetic run in fifty ended in another state."}, "notes": ["A learned potential took the relaxation's first steps, and DFT finished it. No distortion of lower symmetry was looked for, except any that an order of spins or orbitals brings, so the crystal may be unstable against one.", "The hull is built from a list of measured and predicted phases of these elements, in the same method. Most of those were relaxed by a learned potential and then loosely by DFT, which in a few left the potential's cell as it was.", "In our tests the cohesive energies of 22 transition metals missed by 0.4 eV per atom on average, and a compound carries its elements' errors in proportion.", "The states at the Fermi level are averaged over about 0.1 eV.", "The formation energy is relative to ω-Zr (lower in r²SCAN than its usual form), black P (measured enthalpies usually start from red P or else from white P, which lies higher) and N₂ molecules.", "Our list of phases has no other structure of this formula, so none was compared."], "values": {"formation_energy_eV_per_atom": -1.654, "energy_above_hull_meV_per_atom": 101, "cohesive_energy_eV_per_atom": 6.54, "band_gap_eV": 0.0, "states_at_fermi_level_per_eV_per_atom": 0.14, "unenhanced_sommerfeld_coefficient_mJ_per_K2_per_mol_of_atoms": 0.33, "density_g_per_cm3": 6.22, "volume_Å3_per_atom": 15.18, "magnetic_order": "none", "dimensions_of_bonding": 3, "is_polar": false, "nearest_neighbours_Å": {"Zr–N": 2.32, "Zr–P": 2.65}, "neighbours": {"Zr": "3 N at 2.32 Å, 3 P at 2.65 Å and 10 Zr (3 at 3.14, 6 at 3.42 and 1 at 3.55 Å) [ZrN₃P₃ octahedron, angles 80 to 95°]", "P": "6 Zr at 2.65 Å", "N": "6 Zr at 2.32 Å"}, "lowest_mixture_of_other_formulas": [{"formula": "ZrN", "space_group": "P6_3/mmc", "share_of_atoms": 0.5, "formation_energy_eV_per_atom": -1.953, "structure_is_from": "our own calculations"}, {"formula": "ZrP", "space_group": "P6_3/mmc", "share_of_atoms": 0.5, "formation_energy_eV_per_atom": -1.557, "structure_is_from": "the Materials Project"}], "energy_above_that_mixture_meV_per_atom": 101}, "structure": {"cell": {"a": 3.419, "c": 11.99}, "sites": [["Zr", "4f", "1/3", "2/3", 0.602], ["P", "2c", "1/3", "2/3", 0.25], ["N", "2a", 0, 0, 0]], "relaxed_in": "r²SCAN", "before_relaxation": {"source": "a calculated one from the Open Quantum Materials Database", "space_group": "P6_3/mmc", "cell": {"a": 3.415, "c": 12.075}, "sites": [["Zr", "4f", "1/3", "2/3", 0.6022], ["P", "2c", "1/3", "2/3", 0.25], ["N", "2a", 0, 0, 0]]}}, "notes_on_the_results": {"notes": ["Through its 3 P and 3 N, Zr shares a face with 1 Zr, edges with 9 Zr, and corners with 9 Zr (Zr–N/P–Zr 136 to 180°).", "The ZrN in the mixture lies 16 meV per atom below a measured form, which is in space group Fm-3m (COD 1538058).", "No lower state came from starting with parallel spins.", "Its electrons could fill whole bands, but these overlap the next by at least 0.70 eV."]}, "run_times": {"relaxation_and_ground_state": ["The learned potential PET-MAD, first guess at the structure, which DFT may not use (8 atoms): 11 s on 4 vCPUs (Intel Xeon).", "r²SCAN single point, 5 runs (8 atoms): from 4 s (98 k-points, spin-polarised) to 18 s (1,125 k-points) on 4 vCPUs, summing to 49 s.", "r²SCAN relaxation (8 atoms, 363 k-points, 5 steps): 6 s on 4 vCPUs (AMD EPYC).", "r²SCAN relaxation (8 atoms, 1,125 k-points, 3 steps): 5 s on 16 vCPUs (AMD EPYC).", "r²SCAN single point with band energies (8 atoms, 576 k-points, bands at 180 k-points): 24 s on 4 vCPUs (Intel Xeon).", "Together these used 7.3 vCPU-minutes."]}}